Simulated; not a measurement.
{"formula": "HfZrFeRu", "space_group": "F-43m", "property": "relaxed structure and formation energy", "method": {"name": "r²SCAN", "program": "dft", "known_error": "On magnetic metals in our tests, it missed measured formation enthalpies by 0.08 eV per atom and volumes by 2% on average. Its competing phases and elements may have used any of our builds. Put on one zero, their energies agreed within 0.13 meV per atom in nine of ten, but about one magnetic run in fifty ended in another state."}, "notes": ["A learned potential took the relaxation's first steps, and DFT finished it. No distortion of lower symmetry was looked for, except any that an order of spins or orbitals brings, so the crystal may be unstable against one.", "The values with spin–orbit coupling rest on a further run, with no atom moved and the spins started along c. All the others leave it out.", "The hull is built from a list of measured and predicted phases of these elements, in the same method. Most of those were relaxed by a learned potential and then loosely by DFT, which in a few left the potential's cell as it was.", "In our tests the cohesive energies of 22 transition metals missed by 0.4 eV per atom on average, and a compound carries its elements' errors in proportion.", "The states at the Fermi level are averaged over about 0.1 eV.", "Our list of phases has no other structure of this formula, so none was compared.", "r²SCAN puts the magnetic metals Cr, Fe and Co too low in energy beside many of their compounds, so one that has been made can seem unstable, most of all where that element is among its competing phases. In our tests, the formation energies of CoSb, Co₂P, Zr₂Co, HfCo₂, FeGe, FeSi and Cr₃Si lay about 0.1 to 0.2 eV per atom above measured ones, but those of Pt's alloys with Cr or Fe (CrPt₃, FePt, FePt₃ and Fe₃Pt) lay about as far below.", "r²SCAN can give a metal moments that are too large, or that the real one lacks, and can choose the wrong order."], "caution": "Some of these results are doubtful; see the notes after them.", "structure": {"cell": {"a": 6.418}, "sites": [["Hf", "4a", 0, 0, 0], ["Zr", "4b", 0.5, 0.5, 0.5], ["Fe", "4c", 0.25, 0.25, 0.25], ["Ru", "4d", 0.75, 0.75, 0.75]], "relaxed_in": "r²SCAN", "before_relaxation": {"source": "a calculated one from the Alexandria database", "space_group": "F-43m", "cell": {"a": 6.431}, "sites": [["Hf", "4a", 0, 0, 0], ["Zr", "4b", 0.5, 0.5, 0.5], ["Fe", "4c", 0.25, 0.25, 0.25], ["Ru", "4d", 0.75, 0.75, 0.75]]}}, "values": {"formation_energy_eV_per_atom": -0.414, "energy_above_hull_meV_per_atom": 93, "cohesive_energy_eV_per_atom": 6.17, "band_gap_eV": 0.0, "states_at_fermi_level_per_eV_per_atom": 0.36, "unenhanced_sommerfeld_coefficient_mJ_per_K2_per_mol_of_atoms": 0.85, "density_g_per_cm3": 10.72, "volume_Å3_per_atom": 16.52, "magnetic_order": "antiferromagnetic", "kind_of_order_is_decided_in_this_method": true, "net_moment_μB_per_formula_unit": 0.0, "formation_energy_with_spin_orbit_eV_per_atom": -0.42, "band_gap_with_spin_orbit_eV": 0.0, "states_at_fermi_level_with_spin_orbit_per_eV_per_atom": 0.36, "dimensions_of_bonding": 3, "is_polar": false, "nearest_neighbours_Å": {"Hf–Fe": 2.78, "Hf–Ru": 2.78, "Zr–Fe": 2.78}, "neighbours": {"Hf": "4 Fe at 2.78 Å, 4 Ru at 2.78 Å and 6 Zr at 3.21 Å", "Zr": "4 Fe at 2.78 Å, 4 Ru at 2.78 Å and 6 Hf at 3.21 Å", "Fe": "4 Hf at 2.78 Å, 4 Zr at 2.78 Å and 6 Ru at 3.21 Å", "Ru": "4 Hf at 2.78 Å, 4 Zr at 2.78 Å and 6 Fe at 3.21 Å"}, "lowest_mixture_of_other_formulas": [{"formula": "HfRu", "space_group": "Pm-3m", "share_of_atoms": 0.5, "formation_energy_eV_per_atom": -0.864, "structure_is_from": "the Materials Project"}, {"formula": "ZrFe2", "space_group": "Fd-3m", "share_of_atoms": 0.375, "formation_energy_eV_per_atom": -0.199, "structure_is_from": "the Materials Project"}, {"formula": "Zr", "share_of_atoms": 0.125}], "energy_above_that_mixture_meV_per_atom": 93}, "notes_on_the_results": {"notes": ["The formation energy is relative to hcp Hf, ω-Zr (lower in r²SCAN than its usual form), ferromagnetic bcc Fe and hcp Ru.", "In its magnetic order, a distortion strains the crystal by up to 0.3%, which is averaged out in the structure that is given."]}, "run_times": {"relaxation_and_ground_state": ["The learned potential PET-OMat, first guess at the structure, which DFT may not use (4 atoms): 8 s on 4 vCPUs (AMD EPYC).", "r²SCAN single point, 11 runs: from 4 s (4 atoms, 9×9×9 k-mesh, light settings) to 57 s (8 atoms, 640 k-points, spin-polarised) on 4 vCPUs, summing to 4.7 min.", "r²SCAN single point (16 atoms, 216 k-points, spin-polarised, light settings): 18 s on 16 vCPUs (AMD EPYC).", "r²SCAN relaxation, 2 runs (4 atoms, 8×8×8 k-mesh, spin-polarised): 16 s (4 steps) and 22 s (6 steps) on 4 vCPUs (AMD EPYC).", "r²SCAN relaxation, 4 runs (spin-polarised): from 16 s (8 atoms, 256 k-points, 4 steps) to 21 s (4 atoms, 15×15×15 k-mesh, 5 steps) on 16 vCPUs (AMD EPYC), summing to 76 s.", "r²SCAN single point, 2 runs (4 atoms, spin-polarised, light settings): 18 s (9×9×9 k-mesh) and 23 s (864 k-points) on 4 vCPUs (Intel Xeon).", "r²SCAN single point with band energies (8 atoms, 640 k-points, bands at 160 k-points, spin-polarised): 29 s on 16 vCPUs (AMD EPYC).", "r²SCAN single point with density of states (8 atoms, 245 k-points, 1,960-point k-mesh for the density of states, spin-polarised): 19 s on 16 vCPUs (AMD EPYC).", "r²SCAN+SOC single point with density of states (8 atoms, 245 k-points, 1,960-point k-mesh for the density of states): 70 s on 16 vCPUs (AMD EPYC).", "Together these used 81 vCPU-minutes."]}}